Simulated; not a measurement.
{"formula": "SrLaMgTaO6", "space_group": "Pc", "property": "point defect", "of": {"defect": "Li on Mg's site"}, "method": {"name": "HSE06 supercell at one k-point, with the atoms held where r²SCAN left them after a search in PBEsol, and corrected for its size", "program": "VASP 6.6.1, with our DFT code for the band gap and the permittivities, and pydefect 0.10.1 for the correction", "known_error": "Only two deep acceptors' levels were checked, which were 0.06 and 0.13 eV deeper than measured; it binds localised holes less deeply than our study in r²SCAN, by up to 2 eV in the widest gaps."}, "notes": ["Charges from +3 to −1 were calculated, in a supercell of 80 atoms whose images lie 11.3 Å apart. There, at one mean-value k-point, away from Γ, VASP relaxed 16 defect structures with PBEsol, and then, with r²SCAN, the best at each charge that the defect held. A relaxation stops, often at its first step in the second functional, once it is predicted to gain under 4 meV more in the first or 8 meV in the second, and that gain is counted. One that runs out of steps may have up to 50 meV left. The size correction (after Kumagai and Oba) uses a static permittivity of 23 to 25 by axis.", "This Li has no valence electron left to give once the defect's charge is −1, so at +1 the further holes are on the host's atoms. Only the nearest neighbours are listed, so longer bonds may be left out.", "In such a compound of Ta, HSE06's gap may be too wide as well as too narrow, and the levels' depths err with it.", "The remaining notes are on the crystal's structure and ground state.", "In a wide-gap oxide of Ti, V, Nb, Ta, Mo or W, the gap in r²SCAN is typically 0 to 15% below the measured edge of absorption, by our tests."], "caution": "Some of these results are doubtful; see the notes after them.", "structure": {"cell": {"a": 5.629, "b": 5.666, "c": 9.751, "beta": 125.24}, "sites": [["Sr", "2a", 0, 0.2248, 0], ["La", "2a", 0.4856, 0.2854, 0.4982], ["Mg", "2a", 0.2448, 0.248, 0.7501], ["Ta", "2a", 0.7448, 0.247, 0.2497], ["O", "2a", 0.0004, 0.4804, 0.7882], ["O", "2a", 0.068, 0.0427, 0.2914], ["O", "2a", 0.4407, 0.4652, 0.2169], ["O", "2a", 0.5013, 0.0345, 0.7092], ["O", "2a", 0.5651, 0.2691, 0.0067], ["O", "2a", 0.9074, 0.2355, 0.4943]], "relaxed_in": "r²SCAN", "starting_structure": "a calculated one from the Materials Project"}, "values": {"host_band_gap_eV": 5.8, "stable_charges": [2, 1, -1], "transition_levels": [{"charges": "+2/+1", "above_valence_band_eV": 0.84, "below_conduction_band_eV": 4.96}, {"charges": "+1/-1", "above_valence_band_eV": 0.96, "below_conduction_band_eV": 4.84}]}, "ground_state": {"method": "r²SCAN", "program": "our DFT code", "energy_above_hull_meV_per_atom": 0, "magnetic_order": "none"}, "notes_on_the_results": {"notes": ["VASP then ran HSE06 on four of the defect's structures and on the perfect cell, with the atoms held. Those are the states that were stable in r²SCAN or might become so, and the hybrid hasn't tested any other charge. The valence-band top is the perfect cell's highest level, moved by r²SCAN's step from its k-point to the true top, and the gap of 5.8 eV is HSE06's by our DFT code. These values leave out spin–orbit coupling, which narrows the ground state's gap by 0.04 eV.", "As the Fermi level rises through the gap, the defect's charge goes from +2 to +1, then −1. (+2/+1) lies 0.84 eV above the valence-band top and 4.96 eV below the conduction-band bottom. (+1/−1) lies 0.96 eV above the valence-band top and 4.84 eV below the conduction-band bottom. It takes more than one electron at once (negative U), and there the charge 0 lies 0.29 eV higher.", "Counting from the valence-band top, the study from r²SCAN's energies, in the same gap, has (+2/0) at 0.87 eV; (0/−1) at 0.97 eV. That study's energy at a charge of 0 isn't plain r²SCAN's, whose self-interaction tends to spread a carrier. The trapped hole's energy is taken from its orbital, as calculated in the same structure without that carrier.", "At a charge of −1, it has 6 O at 2.10 to 2.15 Å, where Mg had 6 O at 2.09 Å. At a charge of +1, it has 6 O at 1.91 to 2.25 Å, where Mg had 6 O at 2.09 Å, and one O atom has moved 1.1 Å off its site, and two O have formed a bond of 1.50 Å. At a charge of +2, with one unpaired electron and 84% of the atoms' spin on two O, it has 6 O at 1.88 to 2.24 Å, where Mg had 6 O at 2.09 Å, and lies 0.4 Å off the site, and one O atom has moved 1.4 Å off its site, and two O have formed a bond of 1.37 Å.", "At a charge of +2, HSE06 leaves a force of 1.9 eV/Å, net of any in the perfect cell, on an atom, so that state might gain up to some tenths of an eV by relaxing. With self-interaction taken out, the study in r²SCAN traps a hole 0.97 eV from the valence-band top, at a charge of 0. Methods can differ by half an eV or more on such a carrier, even on one structure.", "Much of the conduction-band bottom lies on La, whose 4f levels r²SCAN misplaces, so the defect's levels are less sure than usual."]}, "run_times": {"this_property": ["Our DFT code, r²SCAN single point (20 atoms, 36 k-points): 13 s on 4 vCPUs (Intel Xeon).", "Our DFT code, HSE06 single point with band energies (20 atoms, 24 k-points, bands at 2 k-points): 91 s on 16 vCPUs (AMD EPYC).", "Our DFT code, r²SCAN single point with band energies (20 atoms, 80 k-points, bands at 4 k-points): 25 s on 4 vCPUs (Intel Xeon).", "Our DFT code, r²SCAN DFPT Γ-point phonons, permittivity and Born charges with their ground state (20 atoms, 36 k-points, further k-points of its own for the field's response): 65 s on 16 vCPUs (AMD EPYC).", "pydefect, finite-size charge corrections, 27 runs: 2 to 4 s each on 4 vCPUs, summing to 60 s.", "Its runs, timed or not, include those on the perfect crystal, and the semilocal search for the defect's structures."]}}